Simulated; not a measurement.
{"reaction": "Si(CH2SiMe3)(NMe2)3 → Si(NMe2)3 + CH2SiMe3", "what": "Loss of CH2SiMe3 from tris(dimethylamino)(trimethylsilylmethyl)silane as a radical, in the gas", "ligands": {"CH2SiMe3": "trimethylsilylmethyl", "NMe2": "dimethylamido"}, "about": "Each species is calculated as one uncharged molecule in vacuum, in its lowest form found, whatever its form in a real solid, liquid or vapour. Molecules are chosen to fill series, and some have never been made.", "series": ["Loss of CH2SiMe3 from M(CH2SiMe3)(NMe2)3 as a radical, in the gas", "Loss of X from Si(NMe2)3X as a radical, in the gas", "Loss of CH2SiMe3 from Si(CH2SiMe3)Z3 as a radical, in the gas"], "method": {"program": "The DFT code, in Gaussian basis sets, with all electrons and scalar relativity (X2C).", "structures": "Shapes, conformers and spins were searched with the learned potential OrbMol-v2. The lowest few of each spin were then relaxed in PBE0-D3(BJ), which also gave the harmonic vibrations. That used x2c-TZVPPall on C and H, and the energies' basis on other atoms.", "energies": "Single points on those structures, each with a search for lower electronic states, in x2c-TZVPPall (quadruple zeta from K on) with added diffuse functions, and with no counterpoise correction. Open shells are unrestricted, and so is a singlet where that lowers it. Each species has the spin that is lowest in ωB97M-V, which is the main method. ωB97M(2) is a double hybrid.", "CCSD(T)": "On restricted Hartree–Fock orbitals, in x2c-TZVPPall, plus MP2's change on going to x2c-QZVPPall with added diffuse functions. Hf to Hg instead have cc-pwCVTZ-PP and cc-pwCVQZ-PP, with core potentials. The valence is correlated, with any shells just under it, and the rest is frozen. It isn't extrapolated to a complete basis.", "thermal_terms": "An ideal gas at 1 bar, of rigid rotors with PBE0-D3(BJ)'s unscaled harmonic vibrations. The entropy of modes under about 100 cm⁻¹ is damped by Grimme's formula. Only one conformer counts, so entropies and free energies of floppy molecules are rough. All the methods share these terms, and the spin–orbit shift.", "charges_and_bond_orders": "Intrinsic charges and spin populations come from the DFT code's own form of intrinsic atomic orbitals, and bond orders are Wiberg–Mayer indices in similar orbitals.", "spin_orbit_coupling": "Only degenerate radicals' first-order lowering is counted, from their PBE0 orbitals, or for a free atom from the DFT code's built-in PBE atom."}, "check_against_measurements": "On 36 measured main-group bond enthalpies (nearly all to H, halogens or alkyls, and none of them to Ga or In), ωB97M-V is off by a mean of 10 kJ/mol (3.1%), and passes the marks that were set beforehand. Its changes between like molecules are 18% off, and 40 of the 40 clear ones have the right sign. The other methods' mean errors are PBE0-D3(BJ) 4.7% on 39, r²SCAN-D4 5.4% on 39, ωB97M(2) 3.3%, CCSD(T) 3.3% on 38. Cases that the two ωB97M functionals were probably fitted to don't count for those.", "check_of_the_search": "Of 139 random reactions that were searched again, with 2.5 times the effort and other random starts, 0 of 263 species and 2 of 32 saddles came out over 4 kJ/mol lower. The largest fall in a barrier was 41 kJ/mol (13%). The reaction enthalpies moved by a mean of 0.1 kJ/mol (0.04%). That leaves out 1 whose repeat hadn't ended.", "products_less_reactants": {"enthalpy_at_298_K_kJ_per_mol": {"ωB97M-V": 400.8, "PBE0-D3(BJ)": 373.8, "r²SCAN-D4": 352.2, "ωB97M(2)": 395.4, "CCSD(T)": 388.8}, "agreement": "The 5 values agree on its sign. They span 49 kJ/mol, or 12% of ωB97M-V's.", "its_parts_kJ_per_mol": {"ωB97M-V electronic energy": 414.5, "spin–orbit shift": 0.0, "PBE0-D3(BJ) zero-point energy": -18.6, "heating to 298 K": 4.9}, "PBE0-D3(BJ)_entropy_at_298_K_J_per_mol_K": 239, "ωB97M-V_Gibbs_energy_at_1_bar_kJ_per_mol": {"298 K": 329, "500 K": 281, "700 K": 232}, "D3(BJ)_dispersion's_part_of_PBE0's_value_kJ_per_mol": 35.1}, "the_broken_bond_in_PBE0-D3(BJ)": {"ligand": "CH2SiMe3", "distances_Å": {"Si–C": 1.867}, "bond_order": 0.83, "relaxed_force_constant_N_per_m": 276, "ligand's_intrinsic_charge_e": -0.3, "ligand's_Bader_charge_e": -0.71, "electronic_energy_to_part_the_unrelaxed_fragments_kJ_per_mol": 443, "their_relaxation_afterwards_kJ_per_mol": {"the rest": -10, "the ligand": -46}}, "ceilings_on_the_rate": {"method": "A rough ceiling, as no path was searched: the equilibrium constant, times the rate at which the two products would rejoin if every collision of hard spheres 5 Å across did so, and at most kT/h. A barrier to rejoining, a change of spin or the need to line up makes the real rate lower, perhaps by powers of ten. It's the forward rate alone, in the high-pressure limit, so a small molecule at a reactor's pressure can be far slower, and a surface far faster. The rates aren't checked against measurements, and an error of 10 kJ/mol changes one 8-fold at 300 °C. The methods share their entropies, whose error can be tenfold too, and isn't in the spread.", "200 °C": {"log10_of_the_rate_per_s": {"ωB97M-V": -22.0, "PBE0-D3(BJ)": -19.0, "r²SCAN-D4": -16.6, "ωB97M(2)": -21.4, "CCSD(T)": -20.7}, "spread_across_methods_in_powers_of_ten": 5.4, "in_ωB97M-V": {"set_by": "the products' parting", "ΔH_kJ_per_mol": 400, "log10_of_the_prefactor_of_exp(−ΔH/RT)_per_s": 22.2}}, "300 °C": {"log10_of_the_rate_per_s": {"ωB97M-V": -14.3, "PBE0-D3(BJ)": -11.8, "r²SCAN-D4": -9.9, "ωB97M(2)": -13.8, "CCSD(T)": -13.2}, "spread_across_methods_in_powers_of_ten": 4.4, "in_ωB97M-V": {"set_by": "the products' parting", "ΔH_kJ_per_mol": 400, "log10_of_the_prefactor_of_exp(−ΔH/RT)_per_s": 22.1}}, "400 °C": {"log10_of_the_rate_per_s": {"ωB97M-V": -8.9, "PBE0-D3(BJ)": -6.8, "r²SCAN-D4": -5.1, "ωB97M(2)": -8.5, "CCSD(T)": -8.0}, "spread_across_methods_in_powers_of_ten": 3.8, "in_ωB97M-V": {"set_by": "the products' parting", "ΔH_kJ_per_mol": 399, "log10_of_the_prefactor_of_exp(−ΔH/RT)_per_s": 22.0}}}, "species": [{"species": "Si(CH2SiMe3)(NMe2)3", "name": "tris(dimethylamino)(trimethylsilylmethyl)silane", "formula": "C10H29N3Si2", "spin": "singlet", "starts_relaxed": {"by the learned potential": 40, "by DFT, until clearly higher": 2}, "in_PBE0-D3(BJ)": {"bonds_to_the_centre": [{"ligand": "CH2SiMe3", "count": 1, "distances_Å": {"Si–C": 1.867}, "bond_order": 0.83, "relaxed_force_constant_N_per_m": 276, "ligand's_intrinsic_charge_e": -0.3}, {"ligand": "NMe2", "count": 3, "distances_Å": {"Si–N": 1.729}, "bond_order": 0.81, "relaxed_force_constant_N_per_m": 380, "ligand's_intrinsic_charge_e": -0.37}], "angles_degrees": {"C–Si–N": [107, 109, 116], "N–Si–N": [104, 105, 116]}, "centre's_charge_e": {"intrinsic": 1.41, "Bader": 3.08}, "dipole_moment_D": 0.47, "highest_filled_level_eV": -5.71, "orbital_gap_eV": 5.41, "zero_point_energy_kJ_per_mol": 1018.9, "entropy_at_298_K_J_per_mol_K": 658, "strongest_harmonic_infrared_bands_[cm⁻¹,km/mol]": [[1019, 380], [1241, 188], [2971, 248], [2979, 357], [3009, 281]], "atoms_Å": "Si 0.000 0.000 0.000; C 0.437 -2.784 3.874; Si -0.459 -2.156 2.348; C -2.170 -1.582 2.851; C -0.611 -3.568 1.124; C 0.507 -0.700 1.655; H 1.442 -3.134 3.625; H -0.102 -3.618 4.332; H 0.535 -1.997 4.625; H -2.727 -2.393 3.327; H -2.113 -0.754 3.562; H -2.742 -1.241 1.988; H 0.360 -4.013 0.901; H -1.249 -4.353 1.536; H -1.048 -3.234 0.181; H 0.379 0.110 2.384; H 1.573 -0.946 1.669; C 0.294 -0.739 -2.625; N 0.544 -1.071 -1.243; C 1.633 -2.001 -1.101; H -0.537 -0.036 -2.709; H 1.170 -0.283 -3.108; H 0.032 -1.635 -3.203; H 2.574 -1.607 -1.513; H 1.415 -2.939 -1.628; H 1.804 -2.248 -0.055; C 0.212 2.519 -1.132; N 0.598 1.624 -0.069; C 1.827 2.032 0.560; H -0.723 2.192 -1.587; H 0.063 3.537 -0.750; H 0.973 2.577 -1.925; H 2.091 1.359 1.375; H 2.672 2.054 -0.145; H 1.732 3.042 0.981; C -2.461 1.239 0.327; N -1.698 0.164 -0.254; C -2.527 -0.820 -0.897; H -1.800 1.957 0.811; H -3.042 1.774 -0.437; H -3.174 0.872 1.077; H -3.105 -0.376 -1.720; H -3.252 -1.265 -0.201; H -1.918 -1.624 -1.307"}}, {"species": "Si(NMe2)3", "name": "tris(dimethylamido)silicon", "formula": "C6H18N3Si", "spin": "doublet", "⟨S²⟩_in_ωB97M-V": 0.752, "starts_relaxed": {"by the learned potential": 32, "by DFT, until clearly higher": 1}, "in_PBE0-D3(BJ)": {"bonds_to_the_centre": [{"ligand": "NMe2", "count": 3, "distances_Å": {"Si–N": 1.728}, "bond_order": 0.89, "relaxed_force_constant_N_per_m": 370, "ligand's_intrinsic_charge_e": -0.33}], "angles_degrees": {"N–Si–N": [108, 110]}, "centre's_charge_e": {"intrinsic": 1.02, "Bader": 2.32}, "centre's_intrinsic_spin_population": 0.68, "dipole_moment_D": 0.96, "highest_filled_level_eV": -4.45, "orbital_gap_eV": 3.3, "zero_point_energy_kJ_per_mol": 650.1, "entropy_at_298_K_J_per_mol_K": 510, "strongest_harmonic_infrared_bands_[cm⁻¹,km/mol]": [[1016, 439], [1243, 182], [1325, 171], [2982, 630], [3016, 274]], "atoms_Å": "Si 0.000 0.000 0.000; C -2.294 -1.256 -1.024; N -1.234 -1.208 -0.052; C -1.082 -2.426 0.703; H -3.261 -1.434 -0.537; H -2.355 -0.309 -1.560; H -2.146 -2.060 -1.758; H -0.238 -2.343 1.391; H -0.901 -3.293 0.054; H -1.980 -2.638 1.297; C 0.064 0.941 -2.590; N -0.280 1.191 -1.214; C -0.769 2.521 -0.964; H -0.813 1.019 -3.247; H 0.477 -0.064 -2.700; H 0.816 1.653 -2.955; H -0.973 2.652 0.098; H -1.700 2.715 -1.516; H -0.042 3.284 -1.272; C 1.098 1.516 2.009; N -0.021 0.727 1.562; C -1.047 0.552 2.556; H 1.855 1.578 1.225; H 1.572 1.080 2.899; H 0.791 2.539 2.265; H -0.662 0.051 3.454; H -1.862 -0.047 2.151; H -1.459 1.520 2.874"}}, {"species": "CH2SiMe3", "name": "trimethylsilylmethyl radical", "formula": "C4H11Si", "smiles": "[CH2][Si](C)(C)C", "spin": "doublet", "⟨S²⟩_in_ωB97M-V": 0.753}], "run_times": ["search over shapes, conformers and spins, with the learned potential OrbMol-v2, 3 runs (16 to 44 atoms): 24 to 493 s each on 4 vCPUs (AMD EPYC).", "PBE0-D3(BJ) relaxations and vibrations, in the DFT code, 2 runs (28 to 44 atoms): 95 to 411 s each on 16 vCPUs (AMD EPYC).", "single points in four functionals, with PBE0's charges and bond orders, in the DFT code, 2 runs (28 to 44 atoms): 55 to 293 s each on 16 vCPUs (AMD EPYC).", "PBE0-D3(BJ) relaxations and vibrations, in the DFT code (16 atoms): 125 s on 4 vCPUs (AMD EPYC).", "single points in four functionals, with PBE0's charges and bond orders, in the DFT code (16 atoms): 114 s on 4 vCPUs (AMD EPYC).", "CCSD(T) in a triple-zeta basis, and MP2 in a quadruple-zeta one, in the DFT code, 2 runs (28 to 44 atoms): 60 to 124 s each on one H200.", "CCSD(T) in a triple-zeta basis, and MP2 in a quadruple-zeta one, in the DFT code (16 atoms): 222 s on 16 vCPUs (AMD EPYC).", "PBE0-D3(BJ) single points of the two unrelaxed fragments, in the DFT code (28 atoms): 8 s on 16 vCPUs (AMD EPYC)."]}